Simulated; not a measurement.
{"formula": "Zr7In", "space_group": "Fm-3m", "property": "Bader charges", "method": {"name": "r²SCAN, with Bader's analysis of the density", "program": "our DFT code", "known_error": "In our tests on over 100 crystals, our DFT code's and VASP's mean charges of an element differed by 0.01 e in the median, and by about 0.3 e at most, in perchlorates, where our DFT code's match a calculation with all the electrons."}, "notes": ["Sites are numbered by element in the order of the structure's list, and are given only where an element's atoms differ by 0.05 e or more.", "A Bader charge is not an oxidation state: in a salt it's usually smaller, and in an alloy it also counts how the atoms share the space.", "Our own script averages the atoms' charges, and gives any maximum of the density on a bond between two like atoms of a non-metal or metalloid to those atoms.", "Electrons between the atoms, as in an electride, count as an atom's unless the density has a maximum there."], "structure": {"cell": {"a": 9.025}, "sites": [["Zr", "4a", 0, 0, 0], ["Zr", "24d", 0, 0.25, 0.25], ["In", "4b", 0.5, 0.5, 0.5]], "relaxed_in": "r²SCAN", "starting_structure": "a calculated one from the Alexandria database"}, "values": {"mean_charges_e": {"Zr": 0.2, "In": -1.38}, "charges_of_unlike_sites_e": {"Zr1": -0.16, "Zr2": 0.26}, "mean_basin_volumes_Å3": {"Zr": 22.2, "In": 28.5}}, "ground_state": {"method": "r²SCAN", "program": "our DFT code", "energy_above_hull_meV_per_atom": 82, "magnetic_order": "none"}, "run_times": {"this_property": ["Our DFT code, r²SCAN single point with Bader charges (8 atoms, 8×8×8 k-mesh): 26 s on 4 vCPUs (AMD EPYC)."]}}